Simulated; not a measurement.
{"formula": "Ba2PdZn4Ga3", "space_group": "P-4m2", "property": "relaxed structure and formation energy", "method": {"name": "r²SCAN", "program": "dft", "known_error": "On alloys and other crystals with few anions or none in our tests, it missed measured formation enthalpies by 0.05 eV per atom and volumes by 1.5% on average. Its competing phases and elements may have used any of our builds. Put on one zero, their energies agreed within 0.13 meV per atom in nine of ten, but about one magnetic run in fifty ended in another state."}, "notes": ["A learned potential took the relaxation's first steps, and DFT finished it. No distortion of lower symmetry was looked for, except any that an order of spins or orbitals brings, so the crystal may be unstable against one.", "The hull is built from a list of measured and predicted phases of these elements, in the same method. Most of those were relaxed by a learned potential and then loosely by DFT, which in a few left the potential's cell as it was.", "In our tests the cohesive energies of 22 transition metals missed by 0.4 eV per atom on average, and a compound carries its elements' errors in proportion.", "The states at the Fermi level are averaged over about 0.1 eV.", "A label such as Zn1 counts that element's sites, in the structure's order.", "Our list of phases has no other structure of this formula, so none was compared."], "values": {"formation_energy_eV_per_atom": -0.406, "energy_above_hull_meV_per_atom": 63, "cohesive_energy_eV_per_atom": 2.66, "band_gap_eV": 0.0, "states_at_fermi_level_per_eV_per_atom": 0.45, "unenhanced_sommerfeld_coefficient_mJ_per_K2_per_mol_of_atoms": 1.05, "density_g_per_cm3": 6.52, "volume_Å3_per_atom": 21.7, "magnetic_order": "none", "dimensions_of_bonding": 3, "is_polar": false, "nearest_neighbours_Å": {"Pd–Zn": 2.59, "Zn–Ga": 2.59, "Ba–Ga": 3.45}, "neighbours": {"Ba": "6 Ga (4 at 3.45 and 2 at 3.48 Å), 8 Zn (4 at 3.46 and 4 at 3.53 Å) and 2 Pd at 3.48 Å", "Pd": "4 Zn at 2.59 Å, 4 Ga at 3.17 Å and 4 Ba at 3.48 Å", "Zn1 and Zn2": "4 Ga at 2.63 Å, 4 Zn at 3.17 Å and 4 Ba at 3.53 Å [distorted cuboctahedron]", "Zn3": "2 Pd at 2.59 Å, 3 Ga (2 at 2.59 and 1 at 2.74 Å) and 4 Ba at 3.46 Å", "Ga1": "4 Zn at 2.59 Å, 4 Pd at 3.17 Å and 4 Ba at 3.48 Å [distorted cuboctahedron]", "Ga2": "5 Zn (4 at 2.63 and 1 at 2.74 Å) and 4 Ba at 3.45 Å"}, "lowest_mixture_of_other_formulas": [{"formula": "BaGa2", "space_group": "P6/mmm", "share_of_atoms": 0.45, "formation_energy_eV_per_atom": -0.577, "structure_is_from": "the Materials Project"}, {"formula": "BaPd4Zn9", "space_group": "I4/mcm", "share_of_atoms": 0.35, "formation_energy_eV_per_atom": -0.461, "structure_is_by_analogy": true}, {"formula": "BaZn5", "space_group": "Cmcm", "share_of_atoms": 0.113, "formation_energy_eV_per_atom": -0.26, "structure_is_from": "the Materials Project"}, {"formula": "BaZn13", "space_group": "Fm-3c", "share_of_atoms": 0.087, "formation_energy_eV_per_atom": -0.216, "structure_is_from": "the Materials Project"}], "energy_above_that_mixture_meV_per_atom": 63}, "structure": {"cell": {"a": 4.484, "c": 10.793}, "sites": [["Ba", "2g", 0, 0.5, 0.2471], ["Pd", "1a", 0, 0, 0], ["Zn", "1c", 0.5, 0.5, 0.5], ["Zn", "1d", 0, 0, 0.5], ["Zn", "2g", 0, 0.5, 0.8802], ["Ga", "1b", 0.5, 0.5, 0], ["Ga", "2g", 0, 0.5, 0.6267]], "relaxed_in": "r²SCAN", "before_relaxation": {"source": "a calculated one from the Alexandria database", "space_group": "P-4m2", "cell": {"a": 4.581, "c": 10.669}, "sites": [["Ba", "2g", 0, 0.5, 0.2464], ["Pd", "1a", 0, 0, 0], ["Zn", "1c", 0.5, 0.5, 0.5], ["Zn", "1d", 0, 0, 0.5], ["Zn", "2g", 0, 0.5, 0.8803], ["Ga", "1b", 0.5, 0.5, 0], ["Ga", "2g", 0, 0.5, 0.6276]]}}, "notes_on_the_results": {"notes": ["The formation energy is relative to bcc Ba, fcc Pd (ferromagnetic in r²SCAN, unlike the real metal; the moments lower that metal by about 10 meV per Pd atom), hcp Zn and α-Ga.", "No lower state came from starting with parallel or opposed spins."]}, "run_times": {"relaxation_and_ground_state": ["The learned potential PET-MAD, first guess at the structure, which DFT may not use (10 atoms): 10 s on 4 vCPUs (Intel Xeon).", "r²SCAN single point, 10 runs: from 12 s (10 atoms, 144 k-points, light settings) to 56 s (20 atoms, 72 k-points, spin-polarised, light settings) on 4 vCPUs (AMD EPYC), summing to 4.8 min.", "r²SCAN single point (20 atoms, 72 k-points, spin-polarised, light settings): 31 s on 16 vCPUs (AMD EPYC).", "r²SCAN relaxation (10 atoms, 192 k-points, 6 steps): 15 s on 16 vCPUs (AMD EPYC).", "r²SCAN single point with band energies (10 atoms, 196 k-points, bands at 121 k-points): 17 s on 16 vCPUs (AMD EPYC).", "Together these used 37 vCPU-minutes."]}}